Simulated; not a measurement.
{"material": "A free film of monoclinic (P2₁/c) Hf0.5Zr0.5O2 with (010) faces, 6 layers of cations thick, at its crystal's own lattice, with 2 × (HCl taken up) on each face of the cell", "series": ["A free film of monoclinic (P2₁/c) Hf0.5Zr0.5O2 with (010) faces, 6 layers of cations thick, at its crystal's own lattice, with both faces ended alike. What changes is the ending.", "A free film of Hf0.5Zr0.5O2 with faces that come from the fluorite cube's {100}, 6 layers of cations thick, at its crystal's own lattice, with 2 × (HCl taken up) on each face of the cell. What changes is the phase and its face.", "A free film of a compound in the phase monoclinic (P2₁/c) with (010) faces, 6 layers of cations thick, at its crystal's own lattice, with 2 × (HCl taken up) on each face of the cell. What changes is the compound.", "A free film of monoclinic (P2₁/c) Hf0.5Zr0.5O2 with (010) faces, 6 layers of cations thick, at its crystal's own lattice, with n × (HCl taken up) on each face of the cell. What changes is the number n."], "method": "Plane-wave PAW DFT in VASP 6.6.1, with static nuclei and a 600 eV cutoff, on a neutral periodic film of Zr6Hf6O24Cl4H4 with 14 Å of vacuum and a dipole correction. It was cut from the crystal's r²SCAN+rVV10 structure (indexed on a cell of 5.107, 5.209 and 5.268 Å at 90.0°, 99.2° and 90.0°), with a face of 5.107 × 5.268 Å at 80.8°. Hf and Zr fill alternate planes, which cross the film. Energies are on a 2×2 k-mesh that is shifted off Γ. Levels are on a 2×2 one with Γ, which can miss a band's edge, and so are HSE06's energies, as differences from r²SCAN+rVV10's. One-shot HSE06 is HSE06's energy and levels on r²SCAN+rVV10's orbitals, without self-consistency. There is no vibrational energy, substrate or electrode. The learned potential PET-MAD, with an electrostatic term of ours, relaxed 966 arrangements of a face on 1 cut of the crystal, with the inside held, and then 26 whole films. With its steps, r²SCAN+rVV10 relaxed 1 structure. No larger cell was searched, and no other phase unless the film fell into it. Every atom was free, with no symmetry. The other functionals' values are single points on that structure and on its crystal's. By our own marks, a film keeps its phase if at most a twentieth of its middle layers' bonds break, as few are new, and as vectors they lie within 0.42 Å of the crystal's on average. A bond that moves by over 1.2 Å counts as broken.", "known_errors": ["We have no measured energy for this sort of ending.", "The crystals' ionisation energies in HSE06, one-shot or self-consistent, against 9 from photoemission on oxides and GaN: 7% off on average (our mark is 10%), and 3 are too large in size; the changes between them are 71% off (mark 50%), and 24 of 27 go the right way. This missed our marks.", "A search with twice the effort, from another seed, found a lower form, by over 0.02 J/m², in 3 of 34 films with an ending or moved ions that keep their phase. The largest gain was 0.09 J/m², or 8% of their mean surface energy.", "The records give the forms so found, but a film with no such start may have missed as much.", "With hydrogen on the faces, the levels depend on which of several nearly tied arrangements is lowest. In 33 of our first 94 watered films with several forms, those within 0.1 eV of each other differed by over 0.5 eV in the vacuum's step, and by up to 1.9 eV, or 30% of an ionisation energy.", "In PBEsol, Quantum ESPRESSO's energies for each area differ from VASP's by 1.1% on average, in 82 of our bare films.", "On average over the 306 of our bare Hf0.5Zr0.5O2 films that had both, one-shot HSE06 differs from self-consistent HSE06 by 0.2% in the energy for each area, +0.05 eV (+0.6%) in the ionisation energy and +0.13 eV (+2.4%) in the gap."], "thickness_at_the_crystal's_density_nm": 1.56, "r²SCAN+rVV10_phase": "Of the 42 bonds that its middle has as cut, it has broken 0, and it has made 0 new. As vectors they lie 0.02 Å from the crystal's. The coordination there is 6.7. So it keeps its phase.", "energies": {"about": "The film's energy over that of its crystal and the gases, for the area of its two faces, so it's their mean. The cell takes up 4 HCl, as free molecules at 0 K.", "surface_energy_J_per_m2": {"r²SCAN+rVV10": -0.131, "r²SCAN": -0.103, "PBEsol": -0.177, "LDA": -0.458, "one-shot HSE06": -0.031, "HSE06": -0.035}, "the_compound's_usual_phase": "monoclinic (P2₁/c)", "the_film's_energy_over_that_phase's_crystal_and_the_gases_meV_per_cation": {"r²SCAN+rVV10": -36.2, "r²SCAN": -28.5, "PBEsol": -48.9, "LDA": -126.5, "one-shot HSE06": -8.4, "HSE06": -9.8}, "coverage": "7.53 × (HCl taken up) per nm²", "energy_of_the_change_from_the_bare_film_eV": {"for": "each (HCl taken up)", "r²SCAN+rVV10": -1.508, "r²SCAN": -1.3, "PBEsol": -1.304, "LDA": -1.745, "one-shot HSE06": -1.149, "HSE06": -1.152, "methods_agree_on_the_sign": "yes"}}, "r²SCAN+rVV10_stress": {"about": "The film's stress beyond its crystal's, as the mean of its two faces. It's positive where a face would shrink, and x is along the cell's first axis.", "surface_stress_N_per_m": {"xx": -3.23, "yy": -2.52, "xy": -0.53}}, "levels_eV": {"the_top's_vacuum_over_the_bottom's": {"r²SCAN+rVV10": -0.01, "r²SCAN": -0.01, "PBEsol": 0.0, "LDA": -0.02, "HSE06": -0.02}, "about_the_edges": "Against the vacuum beside each face. The film's own edges are its last filled and first empty levels, wherever in the film they lie. The crystal's edges are those of the bulk, placed by the mean potential at the middle layers' cations, so they leave out surface states and confinement.", "the_film's_own_edges": {"r²SCAN+rVV10": {"top": {"ionisation_energy": 7.89, "electron_affinity": 4.19}, "bottom": {"ionisation_energy": 7.89, "electron_affinity": 4.2}, "gap": 3.69}, "one-shot HSE06": {"top": {"ionisation_energy": 8.54, "electron_affinity": 3.75}, "bottom": {"ionisation_energy": 8.55, "electron_affinity": 3.76}, "gap": 4.79}, "HSE06": {"top": {"ionisation_energy": 8.5, "electron_affinity": 3.84}, "bottom": {"ionisation_energy": 8.52, "electron_affinity": 3.86}, "gap": 4.66}}, "the_crystal's_edges": {"r²SCAN+rVV10": {"top": {"ionisation_energy": 8.48, "electron_affinity": 4.21}, "bottom": {"ionisation_energy": 8.49, "electron_affinity": 4.22}, "gap": 4.27}, "one-shot HSE06": {"top": {"ionisation_energy": 9.21, "electron_affinity": 3.76}, "bottom": {"ionisation_energy": 9.22, "electron_affinity": 3.77}, "gap": 5.45}, "HSE06": {"top": {"ionisation_energy": 9.21, "electron_affinity": 3.86}, "bottom": {"ionisation_energy": 9.23, "electron_affinity": 3.88}, "gap": 5.35}}, "change_in_the_crystal's_ionisation_energy_from_the_bare_film_as_the_faces'_mean": {"r²SCAN+rVV10": 0.32, "one-shot HSE06": 0.32, "HSE06": 0.31, "methods_agree_on_the_sign": "yes"}}, "r²SCAN+rVV10_structure": {"about": "Coordinations are Hoppe's effective ones, with their weighted bond lengths. An anion's charge is Bader's, with its hydrogens'. A face's anions are those down to 1.2 Å under its outer layer of cations.", "space_group_within_0.05_A": "P1", "its_cut_leaves_two_like_faces": true, "the_crystal": {"coordination": 6.7, "bond_A": 2.134, "bader_charge_e": 2.66, "anions": ["4 O on 3 cations at 2.09 Å, -1.31 e", "4 O on 4 cations at 2.20 Å, -1.36 e"]}, "layers_of_cations_from_the_top": {"coordination": [6.8, 6.8, 6.7, 6.7, 6.8, 6.8], "bond_A": [2.203, 2.138, 2.135, 2.135, 2.138, 2.206], "bader_charge_e": [2.63, 2.66, 2.66, 2.66, 2.66, 2.62]}, "spacings_between_them_A": [2.595, 2.613, 2.603, 2.613, 2.6], "their_changes_from_the_crystal's_percent": [-0.4, 0.3, 0.0, 0.3, -0.2], "each_face's_anions_and_any_foreign_ones_inside": {"top": ["1 Cl on 1 cation at 2.47 Å, -0.66 e", "1 Cl on 2 cations at 2.61 Å, -0.66 e", "1 O on 3 cations at 2.11 Å, -1.30 e", "2 OH on 2 cations at 2.09 Å, -0.66 e"], "bottom": ["1 Cl on 1 cation at 2.48 Å, -0.66 e", "1 Cl on 2 cations at 2.60 Å, -0.66 e", "1 O on 3 cations at 2.10 Å, -1.30 e", "2 OH on 2 cations at 2.09 Å, -0.66 e"]}, "cell_A": [[5.107, 0.0, 0.0], [0.842, 5.201, 0.0], [0.0, 0.0, 31.8]], "fractional_positions": {"Cl": "0.1218 0.6368 0.7804; 0.5678 0.0376 0.7663; 0.5693 0.5395 0.2360; 0.1225 0.1363 0.2196", "H": "0.7185 0.5774 0.7589; 0.1243 0.2722 0.7516; 0.1191 0.7736 0.2494; 0.7239 0.0742 0.2432", "O": "0.6301 0.5453 0.7328; 0.0860 0.1721 0.7272; 0.9400 0.8348 0.6805; 0.4539 0.0121 0.6651; 0.4356 0.5205 0.6648; 0.9186 0.3355 0.6469; 0.0710 0.6680 0.5974; 0.5535 0.9822 0.5854; 0.5523 0.4873 0.5812; 0.0797 0.1666 0.5663; 0.9278 0.8360 0.5159; 0.4476 0.5239 0.5022; 0.4488 0.0195 0.4999; 0.9223 0.3381 0.4848; 0.0747 0.6678 0.4343; 0.5533 0.9826 0.4208; 0.5532 0.4860 0.4167; 0.0756 0.1646 0.4035; 0.9241 0.8340 0.3540; 0.4369 0.0164 0.3370; 0.4526 0.5170 0.3369; 0.9374 0.3391 0.3206; 0.0811 0.6747 0.2739; 0.6335 0.0432 0.2691", "Hf": "0.2840 0.7988 0.7141; 0.7255 0.7099 0.6311; 0.2782 0.7943 0.5485; 0.7242 0.7115 0.4667; 0.2796 0.7940 0.3850; 0.7220 0.7177 0.3051", "Zr": "0.7214 0.2174 0.6969; 0.2781 0.2946 0.6167; 0.7248 0.2120 0.5350; 0.2772 0.2938 0.4531; 0.7260 0.2103 0.3705; 0.2824 0.2980 0.2868"}}, "run_times": ["a crystal's r²SCAN+rVV10 relaxation in VASP, with steps from PET-MAD (12 atoms): 255 s on 16 vCPUs (AMD EPYC).", "a search of the faces with the learned potential PET-MAD, 5 runs (36 to 44 atoms): 128 to 451 s each on 16 vCPUs (AMD EPYC, Intel Xeon).", "a film's r²SCAN+rVV10 relaxation in VASP, with steps from PET-MAD, 2 runs (36 to 44 atoms): 516 to 711 s each on 16 vCPUs (AMD EPYC, Intel Xeon).", "relaxations with the learned potential PET-MAD, 3 runs (36 to 44 atoms): 21 to 35 s each on 8 vCPUs (AMD EPYC, Intel Xeon).", "a film's single points in VASP, in r²SCAN+rVV10, r²SCAN, PBEsol and the LDA, with Bader's charges by critic2, 2 runs (36 to 44 atoms): 613 to 994 s each on 16 vCPUs (AMD EPYC, Intel Xeon).", "a film's one-shot HSE06 single point in VASP, after one in r²SCAN+rVV10, 2 runs (36 to 44 atoms): 365 to 450 s each on 16 vCPUs (AMD EPYC).", "a film's HSE06 single point in VASP, after one in r²SCAN+rVV10, 2 runs (36 to 44 atoms): 1,974 to 2,762 s each on 32 vCPUs (AMD EPYC, Intel Xeon).", "a crystal's single points in VASP, in r²SCAN+rVV10, r²SCAN, PBEsol and the LDA, with Bader's charges by critic2 (12 atoms): 145 s on 8 vCPUs (Intel Xeon).", "a crystal's one-shot HSE06 single point in VASP, after one in r²SCAN+rVV10, 2 runs (12 atoms): 94 to 210 s each on 8 vCPUs (AMD EPYC, Intel Xeon).", "a crystal's HSE06 single point in VASP, after one in r²SCAN+rVV10 (12 atoms): 1,157 s on 16 vCPUs (AMD EPYC).", "a crystal's single points in VASP, in r²SCAN+rVV10, r²SCAN, PBEsol and the LDA, with Bader's charges by critic2 (12 atoms): 322 s on 16 vCPUs (AMD EPYC).", "a crystal's HSE06 single point in VASP, after one in r²SCAN+rVV10 (12 atoms): 929 s on 32 vCPUs (AMD EPYC).", "a molecule's r²SCAN+rVV10 relaxation in VASP, and its single points in the other functionals (2 atoms): 239 s on 16 vCPUs (AMD EPYC)."]}